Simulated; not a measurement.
{"formula": "Hf6Co16Si7", "space_group": "Fm-3m", "property": "surface energy and work function", "of": {"face": "(1 1 1)", "terminations": ["Co, with 3 Si at 0.92 Å beneath it as cut", "3 Co, with 3 Hf at 0.22 Å beneath it as cut"]}, "method": {"name": "r²SCAN on a slab", "program": "dft", "known_error": "In our r²SCAN tests on four faces of Fe and Ni, work functions were 0.25 to 1.0 eV too low, and Fe's mean surface energy matched measurement; other magnets' are untested."}, "notes": ["The slab was started in the crystal's magnetic order, and no other was tried at the face.", "The surface stress is rough: in our test on one face of a metal, it went from 0.8 to 1.9 N/m with the mesh and the thickness.", "The moments are sizes, for each element's outermost atoms, however deep those lie. Each is within a sphere whose radius is about 0.4 of its atom's shortest bond, so a change in that bond at the face changes the value by that alone.", "The cut breaks 18.1 Co–Si (2.31 to 2.48 Å), 16.3 Hf–Co (2.74 to 2.79 Å), 10.9 Co–Co (2.49 to 2.71 Å), 10.9 Hf–Hf (3.31 Å) and 10.9 Hf–Si (2.87 Å) bonds per nm², for the two new faces together.", "The slab's two sides differ, so its energy and stress are their means, and any pair of numbers is in the order of the terminations.", "The slab is bare and stoichiometric. A learned potential (PET-OMat) chose its cut and starting positions, from which r²SCAN relaxed it, with its middle held. A reconstruction may have been missed, and no other thickness was tried.", "The values leave out spin–orbit coupling.", "The remaining notes are on the crystal's structure and ground state.", "r²SCAN can give a metal moments that are too large, or that the real one lacks, and can choose the wrong order."], "values": {"mean_surface_energy_J_per_m2": 2.47, "work_function_eV": [4.2, 3.97], "mean_tensile_surface_stress_averaged_over_directions_N_per_m": 1.9, "outer_atoms_move_out_from_slab_middle_A": [{"Co": -0.19}, {"Co": -0.02}], "moment_within_spheres_of_topmost_atoms_μB": [{"Co": 1.89}, {"Co": 1.69}], "their_moment_within_spheres_in_the_crystal_μB": [{"Co": 0.74}, {"Co": 1.13}]}, "structure": {"cell": {"a": 11.3}, "sites": [["Hf", "24e", 0.293, 0, 0], ["Co", "32f", 0.1197, 0.1197, 0.1197], ["Co", "32f", 0.3272, 0.3272, 0.3272], ["Si", "4a", 0, 0, 0], ["Si", "24d", 0, 0.25, 0.25]], "relaxed_in": "r²SCAN", "starting_structure": "a calculated one from the Materials Project", "slab": {"atoms": 58, "thickness_A": 13.0, "surface_cell": {"a": 7.99, "b": 7.99, "gamma": 120.0}}}, "ground_state": {"method": "r²SCAN", "program": "dft", "energy_above_hull_meV_per_atom": 0, "magnetic_order": "antiferromagnetic"}, "notes_on_the_results": {"notes": ["Another cut of this face gives 2.55 J/m², as the mean of its two sides."]}, "run_times": {"this_property": ["The learned potential PET-OMat, first guess at the structure, which DFT may not use (29 atoms): 9 s on 4 vCPUs (AMD EPYC).", "The learned potential PET-OMat, screening and relaxations of candidate slabs, 3 runs (at most 96 atoms): from 33 s (1 face) to 87 s (4 faces) on 16 vCPUs, summing to 3.0 min.", "r²SCAN relaxation in a fixed cell, 5 runs (spin-polarised, cell with vacuum, 6 steps): from 3.1 min (58 atoms, 25 k-points) to 12 min (87 atoms, 20 k-points) on 16 vCPUs (Intel Xeon), summing to 33 min.", "r²SCAN relaxation in a fixed cell (87 atoms, 20 k-points, spin-polarised, cell with vacuum, 6 steps): 30 s on one H100 GPU.", "r²SCAN single point, 7 runs (spin-polarised): from 4.3 min (58 atoms, 49 k-points, cell with vacuum) to 10 min (87 atoms, 35 k-points, cell with vacuum) on 16 vCPUs, summing to 48 min.", "r²SCAN single point, 2 runs (spin-polarised): 11 s (29 atoms, 490 k-points) and 20 s (87 atoms, 35 k-points, cell with vacuum) on one H100 GPU.", "Together these used 22 vCPU-hours and 60 s of an H100.", "These runs were for 6 cuts of its faces together."]}}